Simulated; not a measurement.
{"formula": "U3O6S2", "space_group": "Amm2", "property": "orbital make-up of the electronic states", "method": {"name": "r²SCAN+U (U = 1 eV on uranium), with Löwdin's projections of the states", "program": "dft", "known_error": "We haven't tested it with a U on an f shell, and without a U another choice of orbitals often changes a share by 10 to 60% of itself, and typically moves a centre by 0.1 eV, or by 0.3 for an early metal's d and 0.7 for a metal's p."}, "notes": ["The DFT code projects the states on free atoms' orbitals, made orthogonal by Löwdin's method, and our own script averages over energy, so counts and shares are approximate.", "A shell's centre is the mean energy of the middle 80% of its filled states, over all its element's atoms, and its marks are the means around their 10% and 90% points. Its count includes its share of the bonds, so a formally empty shell has one too.", "What a shell has below the lowest energy that is counted, as in the 2s bands of N, O and F, is left out, so its count can be short.", "Energies are from the valence-band top, and states are counted down to −12 eV. A shell may have gaps between its marks, so its centre is a mean and needn't be a level. Weight in a distant band can pull a mark far out, and the centre too.", "The U lowers the filled states of the shell that it acts on and raises the empty ones, so these figures depend on its size.", "In reality the 5f states of U are much changed by spin–orbit coupling and by correlation, which are left out, so their figures are only a rough guide.", "The shares of the highest filled and the lowest empty state are means over any states that are degenerate with them. Those within 0.3 eV can differ, since a flatter band nearby can outweigh that state.", "The rest of the states lies in shells that aren't named, such as most elements' outer s, or in no orbital, as between the atoms. Most metals' empty p shells aren't projected on, so their neighbours' counts and shares take in part of that weight.", "The d shell of U is wide enough to take in part of the neighbours' states, so its weight in the filled states can be too high.", "The remaining notes are on the crystal's structure and ground state.", "The ground state's moments on uranium are the spins alone, without the orbital moments that spin–orbit coupling brings. The real moments on uranium, and their order, may be quite different, or they may vanish.", "The ground state's two gaps alone don't show whether spin–orbit coupling has inverted the bands.", "In our tests on UO₂, CeO₂ and CeF₃, the gap in r²SCAN+U was about 1 to 3 eV too narrow (against the measured gaps in Chen and Kaltsoyannis, J. Phys. Chem. C 126, 11426, 2022; Lukens et al., Chemical Science, 2023; and Itoh et al., Journal of Luminescence, 2009).", "With spin–orbit coupling a gap in r²SCAN+U is usually too narrow, unless the bands are inverted, so it needn't be nearer the real one than the gap without.", "r²SCAN+U can choose the wrong magnetic order, or give one to a crystal that really has none."], "caution": "The crystal's structure or ground state is in some doubt; see the notes after the results.", "values": {"filled_shells": {"U 6d": {"electrons_per_atom": 1.8, "centre_eV": -4.57, "lower_mark_eV": -8.2, "upper_mark_eV": -2.2}, "U 5f": {"electrons_per_atom": 2.5, "centre_eV": -2.42, "lower_mark_eV": -4.5, "upper_mark_eV": -0.6}, "O 2p": {"electrons_per_atom": 4.5, "centre_eV": -3.92, "lower_mark_eV": -5.5, "upper_mark_eV": -2.4}, "S 3p": {"electrons_per_atom": 4.3, "centre_eV": -1.78, "lower_mark_eV": -4.0, "upper_mark_eV": -0.5}}, "shares_within_0.3_eV_of_the_valence_band_top_percent": {"S 3p": 56, "U 5f": 20, "O 2p": 13, "U 6d": 5, "the rest": 5}, "shares_within_0.3_eV_of_the_conduction_band_bottom_percent": {"U 5f": 91, "S 3p": 3, "O 2p": 3, "U 6d": 2, "the rest": 1}, "shares_of_the_highest_filled_state_percent": {"S 3p": 50, "O 2p": 27, "U 5f": 12, "U 6d": 6, "the rest": 5}, "shares_of_the_lowest_empty_state_percent": {"U 5f": 93, "U 6d": 3, "O 2p": 2, "S 3p": 1, "the rest": 2}}, "structure": {"cell": {"a": 4.122, "b": 12.303, "c": 7.616}, "sites": [["U", "2a", 0, 0, 0], ["U", "4d", 0, 0.1838, 0.3636], ["O", "2a", 0, 0, 0.291], ["O", "2b", 0.5, 0, 1.0027], ["O", "4d", 0, 0.1657, 0.0753], ["O", "4e", 0.5, 0.1829, 0.3643], ["S", "4d", 0, 0.1184, 0.705]], "relaxed_in": "r²SCAN+U (U = 1 eV on uranium)", "starting_structure": "a calculated one, made by putting other elements into a structure from the Materials Project or the Crystallography Open Database and relaxing it with the learned potential PET-OMat"}, "ground_state": {"method": "r²SCAN+U", "program": "dft", "energy_above_hull_meV_per_atom": 206, "magnetic_order": "antiferromagnetic"}, "notes_on_the_results": {"notes": ["The remaining notes are on the crystal's structure and ground state.", "The electrons with a U may settle in several states, and this is the lowest that a search found in this cell."]}, "run_times": {"this_property": ["r²SCAN+U single point with density of states (22 atoms, 100 k-points, 567-point k-mesh for the density of states, spin-polarised): 3.1 min on 16 vCPUs (Intel Xeon)."]}}